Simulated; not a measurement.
{"formula": "Mg6CrN5", "space_group": "P6_3/mcm", "property": "magnetic ordering temperature, exchange couplings and magnons", "method": {"name": "r²SCAN fit to collinear orders' energies, with a classical Monte Carlo", "program": "The DFT code and UppASD 6.0.2", "known_error": "On insulators in our tests, it came within a quarter of the measured ordering temperature for 8 of 17, and was mostly too high."}, "notes": ["These values belong to the calculated collinear order, which may well not be the real one, and another order would have others.", "The couplings are from the energies of collinear orders, with the relaxed crystal held. 10 runs were made, in cells of up to 48 atoms. The k-meshes have 16 to 48 points. The order's distortion, which is averaged out of the structure, is left out of these runs too. It lowers the calculated order, so the model can understate that order's stability and its ordering temperature.", "The Curie–Weiss temperature is much rougher than an ordering temperature, and can have the wrong sign where couplings compete.", "With the same couplings, quantum spins S would have mean-field and Curie–Weiss temperatures (S + 1)/S times as large as these classical ones.", "For Cr, Mn, Fe and Ni, r²SCAN's couplings are about 1.2 to 2.2 times too strong (judging by Alaei et al., arXiv:2504.15764). Classical spins order too low, which partly hides that in the temperature.", "The remaining notes are on the crystal's structure and ground state.", "r²SCAN can choose the wrong magnetic order, or give one to a crystal that really has none."], "caution": "Some of these results are doubtful; see the notes after them.", "values": {"neel_temperature_K": null}, "structure": {"cell": {"a": 5.609, "c": 10.882}, "sites": [["Mg", "12k", 0.4082, 0, 0.1155], ["Cr", "2a", 0, 0, 0.25], ["N", "4d", "1/3", "2/3", 0], ["N", "6g", 0.6886, 0, 0.25]], "relaxed_in": "r²SCAN", "starting_structure": "a guess, made by putting other elements into a known structure and scaling its cell"}, "ground_state": {"method": "r²SCAN", "program": "dft", "energy_above_hull_meV_per_atom": 127, "magnetic_order": "antiferromagnetic"}, "notes_on_the_results": {"notes": ["Those differ slightly, which adds to the error of any difference between the runs, and can by itself fail a check.", "The fit is too poor for any of the figures below to be given as a value. Such a misfit comes from couplings of more than two spins, from orbitals that are filled differently in different orders, or from longer couplings than could be fitted.", "They are fitted to E = −Σ J e·e over pairs of unit vectors, so a positive J favours parallel spins. There are 3 couplings, out to 7.8 Å, which take in those of longer bonds. Of the couplings, 1 is too small to tell from none, and taken as none. The fit has no separate term for one bond within that reach, at 7.81 Å, so its coupling is either missing or taken in by others. The fit misses the energies by 8.1 meV per spin, where those energies span 51 meV per spin. The spins are Cr 1.0 μB, by the orders' net moments.", "The chief couplings in meV, each with the first atom's number of such neighbours and how their spins lie: Cr–Cr −4.56 (6 at 5.61 Å, parallel), +6.56 (6 at 7.81 Å, opposed).", "All of one atom's couplings add up to: Cr −66.7 meV. In such a sum each counts as positive where it favours this order. In the model, parallel spins lie 39 meV per spin below this order, with the structure held.", "Cooled in UppASD, the model ends in a spiral or canted state, 60 meV per spin below this order. In that state the Cr–Cr pairs at 5.61 Å that are parallel in this order have a mean cosine of −0.50, and the Cr–Cr pairs at 7.81 Å that are opposed in this order have a mean cosine of +1.00.", "In a classical Monte Carlo (UppASD) the cooled state orders at 156 K, against 205 K in mean field. That state isn't the collinear order that was calculated. The Curie–Weiss temperature is +46 K for these classical spins.", "The remaining notes are on the crystal's structure and ground state.", "A distortion to a lower symmetry shifts atoms by up to 0.07 Å, which is averaged out in the structure that is given.", "Without a U, the gap in r²SCAN of a compound with moments on an open d shell can be several times too narrow."]}, "run_times": {"this_property": ["r²SCAN single point, 2 runs (24 atoms, 48 k-points, spin-polarised): 23 to 56 s each on 4 vCPUs (AMD EPYC).", "r²SCAN single point, 2 runs (48 atoms, 32 k-points, spin-polarised): 23 to 32 s each on 16 vCPUs (AMD EPYC).", "r²SCAN single point, 6 runs (48 atoms, 16 k-points, spin-polarised): 11 to 23 s each on 16 vCPUs (AMD EPYC), summing to 96 s.", "UppASD, classical Heisenberg Monte Carlo temperature scan with the model's ground state (2 spins and 12 couplings per cell, supercells of some thousands of spins): 35 s on 16 vCPUs (AMD EPYC).", "Together these used 55 vCPU-minutes."]}}